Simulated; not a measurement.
{"formula": "VAl3", "space_group": "I4/mmm", "property": "relaxed structure and ground state", "method": {"name": "LDA", "program": "dft", "in_general": "The crystal is relaxed with density functional theory in a plane-wave PAW code, using LDA, the local density approximation, with spin. DFT starts from a learned potential's guess (PET-MAD or PET-OMat) where that lies near the starting structure, and from the starting structure too where the guess goes far. A few collinear magnetic orders are tried wherever a moment survives, and the relaxation keeps the starting symmetry unless such an order lowers it. All this is at 0 K, for perfectly ordered crystals, without zero-point energy, spin–orbit coupling, a Hubbard U or long-range dispersion forces.", "caveats": ["Its PAW files were made for PBE, and in tests two programs' LDA formation energies typically differed by 0.01 eV per atom, and by 0.02 in oxides."]}, "structure": {"cell": {"a": 3.702, "c": 8.178}, "sites": [["V", "2a", 0, 0, 0], ["Al", "2b", 0, 0, 0.5], ["Al", "4d", 0, 0.5, 0.25]], "relaxed_in": "LDA", "starting_structure": "a calculated one from the Materials Project", "before_relaxation": {"space_group": "I4/mmm", "cell": {"a": 3.741, "c": 8.238}, "sites": [["V", "2a", 0, 0, 0], ["Al", "2b", 0, 0, 0.5], ["Al", "4d", 0, 0.5, 0.25]]}}, "values": {"volume_Å3_per_atom": 14.01, "density_g_per_cm3": 3.91, "formation_energy_eV_per_atom": -0.287, "band_gap_eV": 0.0, "magnetic_order": "none"}, "notes_on_the_results": {"notes": ["Relaxed VAl₃: space group I4/mmm, 4 atoms in the primitive cell, 14.01 Å³ per atom, 3.91 g/cm³", "Neighbours: V has 12 Al (4 at 2.62 and 8 at 2.76 Å) [cuboctahedron]. Al1 has 4 V at 2.62 Å and 8 Al at 2.76 Å [cuboctahedron]. Al2 has 8 Al (4 at 2.62 and 4 at 2.76 Å) and 4 V at 2.76 Å [cuboctahedron]. The shortest V–V distance is 3.70 Å.", "Formation energy: −0.287 eV per atom, from bcc V (space group Im-3m) and fcc Al (space group Fm-3m).", "Magnetism: no moments. No lower state came from starting with parallel spins.", "Band gap (LDA): none, as the valence and conduction bands overlap, by at least 0.19 eV. The density of states at the Fermi level, averaged over about 0.1 eV, is 0.21 per eV per atom."]}, "run_times": {"this_calculation": ["LDA single point, 4 runs (4 atoms): from 3 s (144 k-points, spin-polarised) to 3 s (600 k-points, spin-polarised, light settings) on 4 vCPUs (AMD EPYC), summing to 12 s.", "LDA relaxation, 2 runs (4 atoms): 4 s (800 k-points, 5 steps) and 9 s (3,888 k-points, 4 steps) on 4 vCPUs (AMD EPYC).", "LDA single point with band energies, 4 runs (4 atoms, 864 k-points): from 3 s (bands at 28 k-points) to 6 s (bands at 1,223 k-points) on 4 vCPUs (AMD EPYC), summing to 16 s.", "Together these used 2.7 vCPU-minutes."]}}